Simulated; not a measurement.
{"formula": "Ag6MoF12", "space_group": "R-3", "property": "magnetic ground state among collinear orders", "method": {"name": "r²SCAN", "program": "dft", "known_error": "On oxides and halides that come out as metals without a U in our tests, it told rightly whether a magnet has a net moment or is an antiferromagnet in 25 of 44, and gave moments to 32 of 38 that have no magnetic order. Its competing phases and elements may have used any of our builds. Put on one zero, their energies agreed within 0.13 meV per atom in nine of ten, but about one magnetic run in fifty ended in another state."}, "notes": ["The moments are spins alone, and a site's is that within a sphere whose radius is about 0.4 of its atom's shortest bond. That holds only a third to three quarters of a 4d or 5d ion's spin.", "A label such as F1 counts that element's sites, in the structure's order.", "The polarisation is averaged over about 0.1 eV.", "Without a U, r²SCAN can turn an insulating oxide or halide with moments into a metal.", "r²SCAN can give a metal moments that are too large, or that the real one lacks, and can choose the wrong order."], "caution": "Some of these results are doubtful; see the notes after them.", "values": {"magnetic_order": "ferrimagnetic", "kind_of_order_is_decided_in_this_method": false, "net_moment_μB_per_formula_unit": 0.0, "site_moments_μB": {"Ag": -0.11, "Mo": 0.54, "F1": -0.04}, "spin_polarisation_at_fermi_level_percent": 93, "whole_band_gap_of_the_insulating_spin_eV": 1.11, "list_of_orders": [{"order": "parallel spins on Mo", "energy_meV_per_magnetic_atom": 0}, {"order": "spins opposed in 1/3 of the Mo–Mo pairs at 6.75 Å", "energy_meV_per_magnetic_atom": 6.0}, {"order": "spins opposed in half of the Mo–Mo pairs at 6.75 Å", "energy_meV_per_magnetic_atom": 8.0}, {"order": "spins opposed in all of the Mo–Mo pairs at 6.75 Å", "energy_meV_per_magnetic_atom": 30}]}, "structure": {"cell": {"a": 10.235, "c": 9.829}, "sites": [["Ag", "18f", 0.0296, 0.242, 0.6408], ["Mo", "3a", 0, 0, 0], ["F", "18f", 0.0133, 0.2265, 0.3911], ["F", "18f", 0.0536, 0.1744, 0.8942]], "relaxed_in": "r²SCAN", "starting_structure": "a calculated one from the Alexandria database"}, "ground_state": {"method": "r²SCAN", "program": "dft", "energy_above_hull_meV_per_atom": 61}, "notes_on_the_results": {"notes": ["By their coarse meshes of k-points, the list's energies can be several meV off.", "The magnetic order is undecided, since the lowest states are too close to rank with confidence. The values are for one of them. The sites' moments are cancelled by an opposed spin that is spread over the other atoms and between them.", "No state is clearly lower than this one, of those found from 16 collinear starts. The list's distances and energies, per Mo, are from rougher runs with fewer k-points, on the structure relaxed from parallel spins. With the two compared states relaxed and with the full k-points, the best other state lies 0.6 meV per Mo lower. That is so slight that the state that parallel spins led to is shown by convention. The list leaves out the state without moments, which lies at +95.", "It is a half-metal, with its gap in the spin of the negative moments. The polarisation's average reaches an edge of that gap, so the polarisation isn't a half-metal's 100% in the other spin, and the crystal may only be near one."]}}